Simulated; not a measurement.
{"material": "amorphous Nb₀.₈Al₀.₂O₂.₃ on GaN", "family": "amorphous insulators on GaN and silicon carbide", "design": {"channel": "GaN", "host": "Nb", "guest": "Al", "share": 0.2, "nitrogen": 0}, "what": "one periodic stack of amorphous Nb₀.₈Al₀.₂O₂.₃ and GaN(0001), with two interfaces", "formula": "Al6Ga120Nb24H18N120O78", "method": "Quenched from the melt with the learned potential PET-MAD, and partly relaxed in r²SCAN with the channel's inner planes held. The barriers use this stack's line-up, HSE06 edges for the channel, and dielectric-dependent PBE0 edges for the vibrating glass. The channel is two mirrored halves, whose backs are capped with hydrogen and face each other across a gap.", "check_against_measurements": {"summary": "Barriers for holes were compared with 18 photoemission values from three groups, mostly of simple oxides on GaN. A change of insulator within one group's values was 0.63 eV off, against 1.03 eV for predicting no change, but among the metal oxides alone it was hardly better than predicting no change. Barriers for electrons failed the same check (1.6 eV off, no better than no change), and oxynitrides, the interface's own dipole and the other properties are unchecked.", "properties": {"barrier for holes": {"bar": "missed, with an error in a change of 0.63 eV, where 0.5 was allowed and predicting no change gives 1.03", "least_change_taken_as_resolved": "0.65 eV"}}, "failed": {"barrier for electrons": "an error in a change of 1.63 eV, against a bar of 0.50 and 1.60 for predicting no change"}}, "known_limit": "Against 12 measured cases on GaN and SiC, ten of this method's conduction edges were within about 0.8 eV, as often high as low. MgO's was about 3 eV too low, and that of an oxide of Al and Ti 1.5 eV too high. So a change in the barrier for electrons between insulators was no better than predicting none.", "caveats": ["By our own rule, a cell is partly crystallised if its cations' strongest Bragg peak is over half a perfect crystal's. Glassy ones have 0.15 to 0.4 of it, and some lie between.", "The hybrid's gaps of these glasses can miss those of real films by about 2 eV either way. Silica's is 9.9 eV against a measured 8.9 (Afanas'ev and Stesmans, 2000), and MgO's barriers on GaN are 2.3 eV for holes and 0.1 for electrons, against a measured 1.2 and 2.8 (Supardan and colleagues, 2019)."], "quench_ps": 13.8, "partly_crystallised": false, "strongest_bragg_peak_of_the_cations": 0.307, "barriers_ev": {"electrons": 1.075, "holes": 1.263}, "r2scan_gap_at_one_k_point_ev": 2.311, "largest_force_left_ev_angstrom": 0.057, "structure_from_learned_potential": {"lattice_angstrom": [[9.567, 5.524, 0.0], [-9.567, 5.524, 0.0], [0.0, 0.0, 49.262]], "sites_fractional": [["Ga", 0.9995, 0.501, 0.5714], ["Ga", 0.1687, 0.8406, 0.5693], ["Ga", 0.0005, 0.0038, 0.5628], ["Ga", 0.1675, 0.34, 0.5665], ["Ga", 0.334, 0.6723, 0.5707], ["Ga", 0.3377, 0.1726, 0.5692], ["Ga", 0.5036, 0.5082, 0.571], ["Ga", 0.6705, 0.8337, 0.5711], ["Ga", 0.5043, 0.0058, 0.5688], ["Ga", 0.6701, 0.3376, 0.5719], ["Ga", 0.8379, 0.6701, 0.57], ["Ga", 0.8345, 0.1727, 0.5715], ["N", 0.1653, 0.6705, 0.5579], ["N", 0.3366, 0.0057, 0.556], ["N", 0.1697, 0.1699, 0.5558], ["N", 0.338, 0.5086, 0.5564], ["N", 0.5039, 0.8372, 0.5577], ["N", 0.5042, 0.3403, 0.5578], ["N", 0.671, 0.6675, 0.5565], ["N", 0.8338, 0.0058, 0.5572], ["N", 0.6695, 0.1718, 0.5569], ["N", 0.8351, 0.5024, 0.557], ["N", 0.0018, 0.8377, 0.5558], ["N", 0.999, 0.3356, 0.5562], ["Ga", 0.1661, 0.6663, 0.5176], ["Ga", 0.334, 0.0008, 0.5167], ["Ga", 0.1687, 0.168, 0.5157], ["Ga", 0.3354, 0.5024, 0.5169], ["Ga", 0.5004, 0.8336, 0.5175], ["Ga", 0.502, 0.3352, 0.5176], ["Ga", 0.6672, 0.6662, 0.5172], ["Ga", 0.831, 0.0008, 0.5167], ["Ga", 0.6672, 0.168, 0.5173], ["Ga", 0.8334, 0.4996, 0.5175], ["Ga", 0.9999, 0.8319, 0.516], ["Ga", 0.9987, 0.3336, 0.5169], ["N", 0.0, 0.5, 0.5038], ["N", 0.1667, 0.8333, 0.5038], ["N", 0.0, 0.0, 0.5038], ["N", 0.1667, 0.3333, 0.5038], ["N", 0.3333, 0.6667, 0.5038], ["N", 0.3333, 0.1667, 0.5038], ["N", 0.5, 0.5, 0.5038], ["N", 0.6667, 0.8333, 0.5038], ["N", 0.5, 0.0, 0.5038], ["N", 0.6667, 0.3333, 0.5038], ["N", 0.8333, 0.6667, 0.5038], ["N", 0.8333, 0.1667, 0.5038], ["Ga", 0.0, 0.5, 0.4641], ["Ga", 0.1667, 0.8333, 0.4641], ["Ga", 0.0, 0.0, 0.4641], ["Ga", 0.1667, 0.3333, 0.4641], ["Ga", 0.3333, 0.6667, 0.4641], ["Ga", 0.3333, 0.1667, 0.4641], ["Ga", 0.5, 0.5, 0.4641], ["Ga", 0.6667, 0.8333, 0.4641], ["Ga", 0.5, 0.0, 0.4641], ["Ga", 0.6667, 0.3333, 0.4641], ["Ga", 0.8333, 0.6667, 0.4641], ["Ga", 0.8333, 0.1667, 0.4641], ["N", 0.1667, 0.6667, 0.4511], ["N", 0.3333, 1.0, 0.4511], ["N", 0.1667, 0.1667, 0.4511], ["N", 0.3333, 0.5, 0.4511], ["N", 0.5, 0.8333, 0.4511], ["N", 0.5, 0.3333, 0.4511], ["N", 0.6667, 0.6667, 0.4511], ["N", 0.8333, 1.0, 0.4511], ["N", 0.6667, 0.1667, 0.4511], ["N", 0.8333, 0.5, 0.4511], ["N", 0.0, 0.8333, 0.4511], ["N", 1.0, 0.3333, 0.4511], ["Ga", 0.1667, 0.6667, 0.4114], ["Ga", 0.3333, 1.0, 0.4114], ["Ga", 0.1667, 0.1667, 0.4114], ["Ga", 0.3333, 0.5, 0.4114], ["Ga", 0.5, 0.8333, 0.4114], ["Ga", 0.5, 0.3333, 0.4114], ["Ga", 0.6667, 0.6667, 0.4114], ["Ga", 0.8333, 1.0, 0.4114], ["Ga", 0.6667, 0.1667, 0.4114], ["Ga", 0.8333, 0.5, 0.4114], ["Ga", 0.0, 0.8333, 0.4114], ["Ga", 1.0, 0.3333, 0.4114], ["N", 0.0, 0.5, 0.3984], ["N", 0.1667, 0.8333, 0.3984], ["N", 0.0, 0.0, 0.3984], ["N", 0.1667, 0.3333, 0.3984], ["N", 0.3333, 0.6667, 0.3984], ["N", 0.3333, 0.1667, 0.3984], ["N", 0.5, 0.5, 0.3984], ["N", 0.6667, 0.8333, 0.3984], ["N", 0.5, 0.0, 0.3984], ["N", 0.6667, 0.3333, 0.3984], ["N", 0.8333, 0.6667, 0.3984], ["N", 0.8333, 0.1667, 0.3984], ["Ga", 0.0, 0.5, 0.3587], ["Ga", 0.1667, 0.8333, 0.3587], ["Ga", 0.0, 0.0, 0.3587], ["Ga", 0.1667, 0.3333, 0.3587], ["Ga", 0.3333, 0.6667, 0.3587], ["Ga", 0.3333, 0.1667, 0.3587], ["Ga", 0.5, 0.5, 0.3587], ["Ga", 0.6667, 0.8333, 0.3587], ["Ga", 0.5, 0.0, 0.3587], ["Ga", 0.6667, 0.3333, 0.3587], ["Ga", 0.8333, 0.6667, 0.3587], ["Ga", 0.8333, 0.1667, 0.3587], ["N", 0.1667, 0.6667, 0.3457], ["N", 0.3333, 1.0, 0.3457], ["N", 0.1667, 0.1667, 0.3457], ["N", 0.3333, 0.5, 0.3457], ["N", 0.5, 0.8333, 0.3457], ["N", 0.5, 0.3333, 0.3457], ["N", 0.6667, 0.6667, 0.3457], ["N", 0.8333, 1.0, 0.3457], ["N", 0.6667, 0.1667, 0.3457], ["N", 0.8333, 0.5, 0.3457], ["N", 0.0, 0.8333, 0.3457], ["N", 1.0, 0.3333, 0.3457], ["H", 0.3333, 1.0, 0.325], ["H", 0.1667, 0.1667, 0.325], ["H", 0.3333, 0.5, 0.325], ["H", 0.5, 0.8333, 0.325], ["H", 0.6667, 0.6667, 0.325], ["H", 0.6667, 0.1667, 0.325], ["H", 0.8333, 0.5, 0.325], ["H", 0.0, 0.8333, 0.325], ["H", 1.0, 0.3333, 0.325], ["Ga", 0.9988, 0.5001, 0.9991], ["Ga", 0.1621, 0.8321, 0.9993], ["Ga", 0.9933, 0.0054, 0.003], ["Ga", 0.1641, 0.3379, 0.0012], ["Ga", 0.3324, 0.6704, 0.0017], ["Ga", 0.3215, 0.1615, 0.0005], ["Ga", 0.4992, 0.505, 0.0002], ["Ga", 0.671, 0.8371, 0.0033], ["Ga", 0.4983, 0.0063, 0.999], ["Ga", 0.6619, 0.3368, 0.9985], ["Ga", 0.8337, 0.6685, 0.9978], ["Ga", 0.8263, 0.1676, 0.9993], ["N", 0.1641, 0.6673, 0.0132], ["N", 0.3274, 0.9977, 0.0129], ["N", 0.1623, 0.1717, 0.0144], ["N", 0.334, 0.5038, 0.0137], ["N", 0.5009, 0.8397, 0.0128], ["N", 0.4914, 0.3319, 0.0117], ["N", 0.669, 0.6668, 0.0136], ["N", 0.829, 0.0052, 0.0155], ["N", 0.6608, 0.1726, 0.0128], ["N", 0.8318, 0.5013, 0.0118], ["N", 0.9967, 0.8362, 0.0123], ["N", 0.9945, 0.3332, 0.013], ["Ga", 0.1658, 0.6665, 0.0527], ["Ga", 0.3325, 0.9992, 0.0524], ["Ga", 0.1666, 0.1678, 0.0534], ["Ga", 0.3338, 0.5003, 0.053], ["Ga", 0.5001, 0.8349, 0.0527], ["Ga", 0.4992, 0.3329, 0.052], ["Ga", 0.6677, 0.6662, 0.0529], ["Ga", 0.833, 0.0014, 0.0539], ["Ga", 0.666, 0.1676, 0.0522], ["Ga", 0.8332, 0.5, 0.0518], ["Ga", 0.9993, 0.8328, 0.0523], ["Ga", 0.9987, 0.333, 0.0524], ["N", 0.0, 0.5, 0.0657], ["N", 0.1667, 0.8333, 0.0657], ["N", 0.0, 0.0, 0.0657], ["N", 0.1667, 0.3333, 0.0657], ["N", 0.3333, 0.6667, 0.0657], ["N", 0.3333, 0.1667, 0.0657], ["N", 0.5, 0.5, 0.0657], ["N", 0.6667, 0.8333, 0.0657], ["N", 0.5, 0.0, 0.0657], ["N", 0.6667, 0.3333, 0.0657], ["N", 0.8333, 0.6667, 0.0657], ["N", 0.8333, 0.1667, 0.0657], ["Ga", 0.0, 0.5, 0.1054], ["Ga", 0.1667, 0.8333, 0.1054], ["Ga", 0.0, 0.0, 0.1054], ["Ga", 0.1667, 0.3333, 0.1054], ["Ga", 0.3333, 0.6667, 0.1054], ["Ga", 0.3333, 0.1667, 0.1054], ["Ga", 0.5, 0.5, 0.1054], ["Ga", 0.6667, 0.8333, 0.1054], ["Ga", 0.5, 0.0, 0.1054], ["Ga", 0.6667, 0.3333, 0.1054], ["Ga", 0.8333, 0.6667, 0.1054], ["Ga", 0.8333, 0.1667, 0.1054], ["N", 0.1667, 0.6667, 0.1184], ["N", 0.3333, 1.0, 0.1184], ["N", 0.1667, 0.1667, 0.1184], ["N", 0.3333, 0.5, 0.1184], ["N", 0.5, 0.8333, 0.1184], ["N", 0.5, 0.3333, 0.1184], ["N", 0.6667, 0.6667, 0.1184], ["N", 0.8333, 1.0, 0.1184], ["N", 0.6667, 0.1667, 0.1184], ["N", 0.8333, 0.5, 0.1184], ["N", 0.0, 0.8333, 0.1184], ["N", 1.0, 0.3333, 0.1184], ["Ga", 0.1667, 0.6667, 0.1582], ["Ga", 0.3333, 1.0, 0.1582], ["Ga", 0.1667, 0.1667, 0.1582], ["Ga", 0.3333, 0.5, 0.1582], ["Ga", 0.5, 0.8333, 0.1582], ["Ga", 0.5, 0.3333, 0.1582], ["Ga", 0.6667, 0.6667, 0.1582], ["Ga", 0.8333, 1.0, 0.1582], ["Ga", 0.6667, 0.1667, 0.1582], ["Ga", 0.8333, 0.5, 0.1582], ["Ga", 0.0, 0.8333, 0.1582], ["Ga", 1.0, 0.3333, 0.1582], ["N", 0.0, 0.5, 0.1712], ["N", 0.1667, 0.8333, 0.1712], ["N", 0.0, 0.0, 0.1712], ["N", 0.1667, 0.3333, 0.1712], ["N", 0.3333, 0.6667, 0.1712], ["N", 0.3333, 0.1667, 0.1712], ["N", 0.5, 0.5, 0.1712], ["N", 0.6667, 0.8333, 0.1712], ["N", 0.5, 0.0, 0.1712], ["N", 0.6667, 0.3333, 0.1712], ["N", 0.8333, 0.6667, 0.1712], ["N", 0.8333, 0.1667, 0.1712], ["Ga", 0.0, 0.5, 0.2109], ["Ga", 0.1667, 0.8333, 0.2109], ["Ga", 0.0, 0.0, 0.2109], ["Ga", 0.1667, 0.3333, 0.2109], ["Ga", 0.3333, 0.6667, 0.2109], ["Ga", 0.3333, 0.1667, 0.2109], ["Ga", 0.5, 0.5, 0.2109], ["Ga", 0.6667, 0.8333, 0.2109], ["Ga", 0.5, 0.0, 0.2109], ["Ga", 0.6667, 0.3333, 0.2109], ["Ga", 0.8333, 0.6667, 0.2109], ["Ga", 0.8333, 0.1667, 0.2109], ["N", 0.1667, 0.6667, 0.2239], ["N", 0.3333, 1.0, 0.2239], ["N", 0.1667, 0.1667, 0.2239], ["N", 0.3333, 0.5, 0.2239], ["N", 0.5, 0.8333, 0.2239], ["N", 0.5, 0.3333, 0.2239], ["N", 0.6667, 0.6667, 0.2239], ["N", 0.8333, 1.0, 0.2239], ["N", 0.6667, 0.1667, 0.2239], ["N", 0.8333, 0.5, 0.2239], ["N", 0.0, 0.8333, 0.2239], ["N", 1.0, 0.3333, 0.2239], ["H", 0.3333, 1.0, 0.2446], ["H", 0.1667, 0.1667, 0.2446], ["H", 0.3333, 0.5, 0.2446], ["H", 0.5, 0.8333, 0.2446], ["H", 0.6667, 0.6667, 0.2446], ["H", 0.6667, 0.1667, 0.2446], ["H", 0.8333, 0.5, 0.2446], ["H", 0.0, 0.8333, 0.2446], ["H", 1.0, 0.3333, 0.2446], ["O", 0.2078, 0.322, 0.6982], ["Nb", 0.8355, 0.3326, 0.6295], ["O", 0.3497, 0.1004, 0.9146], ["Nb", 0.103, 0.069, 0.9407], ["O", 0.6961, 0.3431, 0.6091], ["O", 0.3354, 0.8409, 0.9143], ["O", 0.6021, 0.6644, 0.9171], ["Nb", 0.2325, 0.9155, 0.6871], ["O", 0.3565, 0.1017, 0.6589], ["O", 0.0354, 0.8917, 0.9264], ["O", 0.8249, 0.1855, 0.6086], ["O", 0.0945, 0.6048, 0.8548], ["O", 0.2029, 0.0523, 0.701], ["O", 0.4937, 0.0302, 0.6063], ["Nb", 0.3437, 0.0049, 0.6262], ["O", 0.3307, 0.657, 0.8727], ["O", 0.8188, 0.5359, 0.8423], ["O", 0.655, 0.2544, 0.8431], ["Nb", 0.7625, 0.9112, 0.8525], ["O", 0.4341, 0.9997, 0.6993], ["O", 0.1129, 0.6274, 0.9181], ["O", 0.5819, 0.0963, 0.8935], ["O", 0.8587, 0.0917, 0.8676], ["Nb", 0.4562, 0.015, 0.9249], ["O", 0.1934, 0.23, 0.9185], ["O", 0.8688, 0.8239, 0.858], ["Al", 0.598, 0.9457, 0.8028], ["O", 0.1731, 0.3728, 0.9644], ["O", 0.0271, 0.742, 0.8884], ["O", 0.5444, 0.9785, 0.8347], ["O", 0.5175, 0.7236, 0.6502], ["O", 0.0528, 0.3586, 0.9127], ["O", 0.2477, 0.629, 0.6836], ["O", 0.3637, 0.4184, 0.8758], ["O", 0.433, 0.3909, 0.6592], ["O", 0.6333, 0.5853, 0.8708], ["O", 0.0448, 0.4573, 0.7099], ["O", 0.9651, 0.3129, 0.6591], ["Al", 0.1772, 0.6307, 0.7169], ["O", 0.2395, 0.4773, 0.8072], ["O", 0.1868, 0.1984, 0.6504], ["O", 0.9243, 0.3769, 0.8179], ["O", 0.8384, 0.6512, 0.9596], ["Al", 0.6815, 0.2277, 0.7662], ["O", 0.0717, 0.8304, 0.662], ["O", 0.9832, 0.4663, 0.6081], ["O", 0.8027, 0.5719, 0.9115], ["O", 0.889, 0.5192, 0.653], ["Nb", 0.2851, 0.6384, 0.7849], ["Nb", 0.3118, 0.2441, 0.6829], ["O", 0.1861, 0.3345, 0.6027], ["Nb", 0.3131, 0.3326, 0.6265], ["Nb", 0.6392, 0.4978, 0.9376], ["O", 0.6986, 0.8126, 0.6058], ["Nb", 0.0975, 0.4706, 0.8321], ["O", 0.6005, 0.8006, 0.8707], ["O", 0.9207, 0.0682, 0.919], ["O", 0.3259, 0.688, 0.6079], ["O", 0.7081, 0.3593, 0.7875], ["Nb", 0.0277, 0.2041, 0.8885], ["O", 0.2539, 0.6298, 0.7474], ["O", 0.4048, 0.1864, 0.8611], ["Al", 0.7892, 0.0086, 0.9461], ["O", 0.0195, 0.5048, 0.9617], ["O", 0.3209, 0.8542, 0.6512], ["O", 0.4951, 0.5167, 0.6094], ["O", 0.0804, 0.3451, 0.8595], ["O", 0.4697, 0.0245, 0.9625], ["O", 0.6933, 0.8378, 0.9659], ["O", 0.9615, 0.0314, 0.9668], ["O", 0.6779, 0.2305, 0.7307], ["O", 0.7425, 0.675, 0.6503], ["Nb", 0.4592, 0.6086, 0.8853], ["O", 0.1462, 0.1468, 0.8732], ["O", 0.6481, 0.0747, 0.7797], ["O", 0.1866, 0.8972, 0.6054], ["O", 0.7828, 0.1383, 0.9641], ["O", 0.2512, 0.4802, 0.6473], ["Nb", 0.34, 0.6817, 0.6454], ["O", 0.4787, 0.281, 0.7028], ["Nb", 0.3376, 0.2423, 0.8895], ["Nb", 0.2034, 0.7444, 0.8809], ["O", 0.3531, 0.5808, 0.9201], ["O", 0.5317, 0.5528, 0.9631], ["O", 0.6848, 0.235, 0.6665], ["O", 0.9016, 0.6872, 0.6052], ["O", 0.1546, 0.6531, 0.8033], ["Nb", 0.5174, 0.0922, 0.858], ["O", 0.4601, 0.7845, 0.7921], ["O", 0.3112, 0.9109, 0.8641], ["O", 0.598, 0.9121, 0.9299], ["O", 0.6425, 0.3714, 0.9617], ["O", 0.24, 0.108, 0.9661], ["Nb", 0.58, 0.187, 0.6976], ["O", 0.1601, 0.7787, 0.7133], ["O", 0.3483, 0.6743, 0.9641], ["O", 0.7314, 0.9158, 0.8162], ["Al", 0.6174, 0.6774, 0.6284], ["Nb", 0.1533, 0.4883, 0.9392], ["Nb", 0.0022, 0.7051, 0.9337], ["O", 0.5048, 0.375, 0.9141], ["Nb", 0.1171, 0.4108, 0.6802], ["O", 0.3472, 0.1914, 0.6075], ["Nb", 0.9102, 0.685, 0.6428], ["Nb", 0.5192, 0.727, 0.9439], ["O", 0.1222, 0.7872, 0.9628], ["Nb", 0.8172, 0.6383, 0.8712], ["Al", 0.768, 0.3861, 0.8204]]}, "structure_after_r2scan": {"lattice_angstrom": [[9.567, 5.524, 0.0], [-9.567, 5.524, 0.0], [0.0, 0.0, 49.262]], "sites_fractional": [["Ga", 0.9963, 0.4957, 0.5718], ["Ga", 0.1665, 0.8358, 0.569], ["Ga", 0.9993, 0.0005, 0.5632], ["Ga", 0.1663, 0.3357, 0.5668], ["Ga", 0.3315, 0.6673, 0.5705], ["Ga", 0.3355, 0.1672, 0.5691], ["Ga", 0.5006, 0.5028, 0.5714], ["Ga", 0.6671, 0.8286, 0.5713], ["Ga", 0.5022, 0.0014, 0.5689], ["Ga", 0.6675, 0.3331, 0.5714], ["Ga", 0.8353, 0.6653, 0.5699], ["Ga", 0.8323, 0.1682, 0.5712], ["N", 0.1628, 0.6657, 0.5578], ["N", 0.3347, 0.0012, 0.5558], ["N", 0.1683, 0.1657, 0.5556], ["N", 0.336, 0.5044, 0.5564], ["N", 0.5012, 0.833, 0.5576], ["N", 0.5015, 0.3358, 0.5577], ["N", 0.6684, 0.6631, 0.5567], ["N", 0.8314, 0.0007, 0.5573], ["N", 0.6671, 0.1675, 0.5566], ["N", 0.8332, 0.4984, 0.5569], ["N", 0.9997, 0.8338, 0.5558], ["N", 0.9979, 0.3318, 0.5563], ["Ga", 0.1657, 0.6655, 0.5177], ["Ga", 0.3339, 0.0004, 0.5167], ["Ga", 0.1685, 0.1676, 0.5158], ["Ga", 0.3352, 0.5019, 0.517], ["Ga", 0.5, 0.8331, 0.5176], ["Ga", 0.5015, 0.3348, 0.5177], ["Ga", 0.6667, 0.6655, 0.5174], ["Ga", 0.8308, 0.0003, 0.5168], ["Ga", 0.6668, 0.1675, 0.5173], ["Ga", 0.8332, 0.4991, 0.5176], ["Ga", 0.9997, 0.8316, 0.5161], ["Ga", 0.9987, 0.3333, 0.517], ["N", 0.0, 0.5, 0.5038], ["N", 0.1667, 0.8333, 0.5038], ["N", 0.0, 0.0, 0.5038], ["N", 0.1667, 0.3333, 0.5038], ["N", 0.3333, 0.6667, 0.5038], ["N", 0.3333, 0.1667, 0.5038], ["N", 0.5, 0.5, 0.5038], ["N", 0.6667, 0.8333, 0.5038], ["N", 0.5, 0.0, 0.5038], ["N", 0.6667, 0.3333, 0.5038], ["N", 0.8333, 0.6667, 0.5038], ["N", 0.8333, 0.1667, 0.5038], ["Ga", 0.0, 0.5, 0.4641], ["Ga", 0.1667, 0.8333, 0.4641], ["Ga", 0.0, 0.0, 0.4641], ["Ga", 0.1667, 0.3333, 0.4641], ["Ga", 0.3333, 0.6667, 0.4641], ["Ga", 0.3333, 0.1667, 0.4641], ["Ga", 0.5, 0.5, 0.4641], ["Ga", 0.6667, 0.8333, 0.4641], ["Ga", 0.5, 0.0, 0.4641], ["Ga", 0.6667, 0.3333, 0.4641], ["Ga", 0.8333, 0.6667, 0.4641], ["Ga", 0.8333, 0.1667, 0.4641], ["N", 0.1667, 0.6667, 0.4511], ["N", 0.3333, 1.0, 0.4511], ["N", 0.1667, 0.1667, 0.4511], ["N", 0.3333, 0.5, 0.4511], ["N", 0.5, 0.8333, 0.4511], ["N", 0.5, 0.3333, 0.4511], ["N", 0.6667, 0.6667, 0.4511], ["N", 0.8333, 1.0, 0.4511], ["N", 0.6667, 0.1667, 0.4511], ["N", 0.8333, 0.5, 0.4511], ["N", 0.0, 0.8333, 0.4511], ["N", 1.0, 0.3333, 0.4511], ["Ga", 0.1667, 0.6667, 0.4114], ["Ga", 0.3333, 1.0, 0.4114], ["Ga", 0.1667, 0.1667, 0.4114], ["Ga", 0.3333, 0.5, 0.4114], ["Ga", 0.5, 0.8333, 0.4114], ["Ga", 0.5, 0.3333, 0.4114], ["Ga", 0.6667, 0.6667, 0.4114], ["Ga", 0.8333, 1.0, 0.4114], ["Ga", 0.6667, 0.1667, 0.4114], ["Ga", 0.8333, 0.5, 0.4114], ["Ga", 0.0, 0.8333, 0.4114], ["Ga", 1.0, 0.3333, 0.4114], ["N", 0.0, 0.5, 0.3984], ["N", 0.1667, 0.8333, 0.3984], ["N", 0.0, 0.0, 0.3984], ["N", 0.1667, 0.3333, 0.3984], ["N", 0.3333, 0.6667, 0.3984], ["N", 0.3333, 0.1667, 0.3984], ["N", 0.5, 0.5, 0.3984], ["N", 0.6667, 0.8333, 0.3984], ["N", 0.5, 0.0, 0.3984], ["N", 0.6667, 0.3333, 0.3984], ["N", 0.8333, 0.6667, 0.3984], ["N", 0.8333, 0.1667, 0.3984], ["Ga", 0.0, 0.5, 0.3587], ["Ga", 0.1667, 0.8333, 0.3587], ["Ga", 0.0, 0.0, 0.3587], ["Ga", 0.1667, 0.3333, 0.3587], ["Ga", 0.3333, 0.6667, 0.3587], ["Ga", 0.3333, 0.1667, 0.3587], ["Ga", 0.5, 0.5, 0.3587], ["Ga", 0.6667, 0.8333, 0.3587], ["Ga", 0.5, 0.0, 0.3587], ["Ga", 0.6667, 0.3333, 0.3587], ["Ga", 0.8333, 0.6667, 0.3587], ["Ga", 0.8333, 0.1667, 0.3587], ["N", 0.1667, 0.6667, 0.3457], ["N", 0.3333, 1.0, 0.3457], ["N", 0.1667, 0.1667, 0.3457], ["N", 0.3333, 0.5, 0.3457], ["N", 0.5, 0.8333, 0.3457], ["N", 0.5, 0.3333, 0.3457], ["N", 0.6667, 0.6667, 0.3457], ["N", 0.8333, 1.0, 0.3457], ["N", 0.6667, 0.1667, 0.3457], ["N", 0.8333, 0.5, 0.3457], ["N", 0.0, 0.8333, 0.3457], ["N", 1.0, 0.3333, 0.3457], ["H", 0.3333, 1.0, 0.325], ["H", 0.1667, 0.1667, 0.325], ["H", 0.3333, 0.5, 0.325], ["H", 0.5, 0.8333, 0.325], ["H", 0.6667, 0.6667, 0.325], ["H", 0.6667, 0.1667, 0.325], ["H", 0.8333, 0.5, 0.325], ["H", 0.0, 0.8333, 0.325], ["H", 1.0, 0.3333, 0.325], ["Ga", 0.0029, 0.4978, 0.9984], ["Ga", 0.165, 0.8296, 0.9994], ["Ga", 0.9962, 0.0021, 0.0028], ["Ga", 0.1672, 0.3356, 0.0008], ["Ga", 0.3361, 0.6688, 0.0011], ["Ga", 0.3243, 0.1596, 0.0], ["Ga", 0.5028, 0.5033, 0.9999], ["Ga", 0.6732, 0.8344, 0.0032], ["Ga", 0.5011, 0.0035, 0.9983], ["Ga", 0.6656, 0.3355, 0.9985], ["Ga", 0.8373, 0.6666, 0.9975], ["Ga", 0.8298, 0.1652, 0.9987], ["N", 0.1678, 0.6651, 0.0129], ["N", 0.3313, 0.9963, 0.0124], ["N", 0.1649, 0.169, 0.014], ["N", 0.3369, 0.5021, 0.0133], ["N", 0.5036, 0.8376, 0.0126], ["N", 0.4945, 0.3304, 0.0114], ["N", 0.6721, 0.6647, 0.0135], ["N", 0.8322, 0.003, 0.0152], ["N", 0.6643, 0.1701, 0.0121], ["N", 0.8361, 0.5001, 0.0116], ["N", 0.9997, 0.8336, 0.0123], ["N", 0.9979, 0.3312, 0.0127], ["Ga", 0.1663, 0.6661, 0.0525], ["Ga", 0.3331, 0.9991, 0.0522], ["Ga", 0.1668, 0.1676, 0.0531], ["Ga", 0.334, 0.5002, 0.0528], ["Ga", 0.5003, 0.8347, 0.0525], ["Ga", 0.4993, 0.3328, 0.0519], ["Ga", 0.6681, 0.6659, 0.0528], ["Ga", 0.8333, 0.0013, 0.0537], ["Ga", 0.6664, 0.1672, 0.0519], ["Ga", 0.834, 0.5001, 0.0517], ["Ga", 0.9995, 0.8324, 0.0523], ["Ga", 0.9991, 0.3329, 0.0522], ["N", 0.0, 0.5, 0.0657], ["N", 0.1667, 0.8333, 0.0657], ["N", 0.0, 0.0, 0.0657], ["N", 0.1667, 0.3333, 0.0657], ["N", 0.3333, 0.6667, 0.0657], ["N", 0.3333, 0.1667, 0.0657], ["N", 0.5, 0.5, 0.0657], ["N", 0.6667, 0.8333, 0.0657], ["N", 0.5, 0.0, 0.0657], ["N", 0.6667, 0.3333, 0.0657], ["N", 0.8333, 0.6667, 0.0657], ["N", 0.8333, 0.1667, 0.0657], ["Ga", 0.0, 0.5, 0.1054], ["Ga", 0.1667, 0.8333, 0.1054], ["Ga", 0.0, 0.0, 0.1054], ["Ga", 0.1667, 0.3333, 0.1054], ["Ga", 0.3333, 0.6667, 0.1054], ["Ga", 0.3333, 0.1667, 0.1054], ["Ga", 0.5, 0.5, 0.1054], ["Ga", 0.6667, 0.8333, 0.1054], ["Ga", 0.5, 0.0, 0.1054], ["Ga", 0.6667, 0.3333, 0.1054], ["Ga", 0.8333, 0.6667, 0.1054], ["Ga", 0.8333, 0.1667, 0.1054], ["N", 0.1667, 0.6667, 0.1184], ["N", 0.3333, 1.0, 0.1184], ["N", 0.1667, 0.1667, 0.1184], ["N", 0.3333, 0.5, 0.1184], ["N", 0.5, 0.8333, 0.1184], ["N", 0.5, 0.3333, 0.1184], ["N", 0.6667, 0.6667, 0.1184], ["N", 0.8333, 1.0, 0.1184], ["N", 0.6667, 0.1667, 0.1184], ["N", 0.8333, 0.5, 0.1184], ["N", 0.0, 0.8333, 0.1184], ["N", 1.0, 0.3333, 0.1184], ["Ga", 0.1667, 0.6667, 0.1582], ["Ga", 0.3333, 1.0, 0.1582], ["Ga", 0.1667, 0.1667, 0.1582], ["Ga", 0.3333, 0.5, 0.1582], ["Ga", 0.5, 0.8333, 0.1582], ["Ga", 0.5, 0.3333, 0.1582], ["Ga", 0.6667, 0.6667, 0.1582], ["Ga", 0.8333, 1.0, 0.1582], ["Ga", 0.6667, 0.1667, 0.1582], ["Ga", 0.8333, 0.5, 0.1582], ["Ga", 0.0, 0.8333, 0.1582], ["Ga", 1.0, 0.3333, 0.1582], ["N", 0.0, 0.5, 0.1712], ["N", 0.1667, 0.8333, 0.1712], ["N", 0.0, 0.0, 0.1712], ["N", 0.1667, 0.3333, 0.1712], ["N", 0.3333, 0.6667, 0.1712], ["N", 0.3333, 0.1667, 0.1712], ["N", 0.5, 0.5, 0.1712], ["N", 0.6667, 0.8333, 0.1712], ["N", 0.5, 0.0, 0.1712], ["N", 0.6667, 0.3333, 0.1712], ["N", 0.8333, 0.6667, 0.1712], ["N", 0.8333, 0.1667, 0.1712], ["Ga", 0.0, 0.5, 0.2109], ["Ga", 0.1667, 0.8333, 0.2109], ["Ga", 0.0, 0.0, 0.2109], ["Ga", 0.1667, 0.3333, 0.2109], ["Ga", 0.3333, 0.6667, 0.2109], ["Ga", 0.3333, 0.1667, 0.2109], ["Ga", 0.5, 0.5, 0.2109], ["Ga", 0.6667, 0.8333, 0.2109], ["Ga", 0.5, 0.0, 0.2109], ["Ga", 0.6667, 0.3333, 0.2109], ["Ga", 0.8333, 0.6667, 0.2109], ["Ga", 0.8333, 0.1667, 0.2109], ["N", 0.1667, 0.6667, 0.2239], ["N", 0.3333, 1.0, 0.2239], ["N", 0.1667, 0.1667, 0.2239], ["N", 0.3333, 0.5, 0.2239], ["N", 0.5, 0.8333, 0.2239], ["N", 0.5, 0.3333, 0.2239], ["N", 0.6667, 0.6667, 0.2239], ["N", 0.8333, 1.0, 0.2239], ["N", 0.6667, 0.1667, 0.2239], ["N", 0.8333, 0.5, 0.2239], ["N", 0.0, 0.8333, 0.2239], ["N", 1.0, 0.3333, 0.2239], ["H", 0.3333, 1.0, 0.2446], ["H", 0.1667, 0.1667, 0.2446], ["H", 0.3333, 0.5, 0.2446], ["H", 0.5, 0.8333, 0.2446], ["H", 0.6667, 0.6667, 0.2446], ["H", 0.6667, 0.1667, 0.2446], ["H", 0.8333, 0.5, 0.2446], ["H", 0.0, 0.8333, 0.2446], ["H", 1.0, 0.3333, 0.2446], ["O", 0.1937, 0.2968, 0.6978], ["Nb", 0.823, 0.3187, 0.6294], ["O", 0.3751, 0.0947, 0.9129], ["Nb", 0.1105, 0.0582, 0.9397], ["O", 0.6858, 0.3312, 0.6085], ["O", 0.3504, 0.8292, 0.9132], ["O", 0.6131, 0.6568, 0.9165], ["Nb", 0.2223, 0.8904, 0.6872], ["O", 0.347, 0.0834, 0.6588], ["O", 0.0549, 0.8841, 0.924], ["O", 0.8172, 0.1747, 0.6081], ["O", 0.1105, 0.5886, 0.8536], ["O", 0.1933, 0.0292, 0.7007], ["O", 0.4868, 0.0138, 0.6064], ["Nb", 0.3365, 0.9872, 0.6263], ["O", 0.3468, 0.6441, 0.8716], ["O", 0.8276, 0.5115, 0.8408], ["O", 0.67, 0.2285, 0.84], ["Nb", 0.7808, 0.8961, 0.8502], ["O", 0.4247, 0.9781, 0.6985], ["O", 0.124, 0.6211, 0.9181], ["O", 0.5942, 0.074, 0.8902], ["O", 0.8797, 0.0721, 0.8672], ["Nb", 0.4767, 0.0018, 0.9233], ["O", 0.2077, 0.2187, 0.9172], ["O", 0.8783, 0.7992, 0.8541], ["Al", 0.6059, 0.9257, 0.8004], ["O", 0.1812, 0.3624, 0.9637], ["O", 0.0357, 0.7247, 0.8859], ["O", 0.537, 0.9522, 0.8309], ["O", 0.5046, 0.7048, 0.6509], ["O", 0.0696, 0.351, 0.9114], ["O", 0.2322, 0.6058, 0.683], ["O", 0.3779, 0.4054, 0.875], ["O", 0.4216, 0.3693, 0.6596], ["O", 0.6487, 0.5689, 0.8706], ["O", 0.0348, 0.4345, 0.7098], ["O", 0.9533, 0.2973, 0.6584], ["Al", 0.1683, 0.607, 0.7168], ["O", 0.252, 0.4555, 0.805], ["O", 0.1767, 0.1764, 0.65], ["O", 0.9428, 0.3625, 0.816], ["O", 0.8466, 0.6493, 0.9592], ["Al", 0.6856, 0.2078, 0.764], ["O", 0.0609, 0.8086, 0.6622], ["O", 0.9735, 0.456, 0.6082], ["O", 0.8152, 0.564, 0.9115], ["O", 0.8716, 0.5013, 0.6526], ["Nb", 0.301, 0.6166, 0.7828], ["Nb", 0.2978, 0.2191, 0.6831], ["O", 0.1846, 0.3211, 0.6025], ["Nb", 0.3067, 0.3136, 0.627], ["Nb", 0.6507, 0.4931, 0.9372], ["O", 0.6838, 0.8021, 0.6062], ["Nb", 0.1151, 0.4565, 0.8304], ["O", 0.6172, 0.7825, 0.8675], ["O", 0.9379, 0.062, 0.9191], ["O", 0.3189, 0.671, 0.6078], ["O", 0.7237, 0.3422, 0.7853], ["Nb", 0.0481, 0.1947, 0.8872], ["O", 0.2543, 0.6036, 0.7459], ["O", 0.4238, 0.1778, 0.8595], ["Al", 0.8031, 0.0011, 0.9461], ["O", 0.0293, 0.497, 0.9612], ["O", 0.309, 0.8337, 0.6513], ["O", 0.4901, 0.5038, 0.6096], ["O", 0.0978, 0.3309, 0.8582], ["O", 0.4799, 0.0107, 0.9612], ["O", 0.6973, 0.8315, 0.9659], ["O", 0.966, 0.0121, 0.966], ["O", 0.6712, 0.2097, 0.7286], ["O", 0.7323, 0.6638, 0.6506], ["Nb", 0.4733, 0.5949, 0.8843], ["O", 0.1637, 0.132, 0.8722], ["O", 0.6495, 0.0533, 0.7769], ["O", 0.1799, 0.8834, 0.6054], ["O", 0.7989, 0.1348, 0.963], ["O", 0.241, 0.459, 0.6474], ["Nb", 0.3275, 0.6602, 0.6453], ["O", 0.4659, 0.2562, 0.7026], ["Nb", 0.3553, 0.2279, 0.8886], ["Nb", 0.2128, 0.7292, 0.8801], ["O", 0.363, 0.5701, 0.9194], ["O", 0.5403, 0.5483, 0.9626], ["O", 0.6712, 0.2158, 0.6646], ["O", 0.8911, 0.6787, 0.6055], ["O", 0.1797, 0.6411, 0.8025], ["Nb", 0.5256, 0.0721, 0.8552], ["O", 0.4799, 0.7591, 0.7886], ["O", 0.3172, 0.894, 0.8629], ["O", 0.6129, 0.9052, 0.9287], ["O", 0.6532, 0.3677, 0.9615], ["O", 0.2483, 0.1034, 0.9653], ["Nb", 0.5693, 0.1654, 0.6962], ["O", 0.1528, 0.7562, 0.7137], ["O", 0.3566, 0.6667, 0.9634], ["O", 0.7476, 0.9118, 0.8144], ["Al", 0.6074, 0.6652, 0.6286], ["Nb", 0.1642, 0.4792, 0.9386], ["Nb", 0.0114, 0.697, 0.9336], ["O", 0.5187, 0.3689, 0.9138], ["Nb", 0.1054, 0.3884, 0.6797], ["O", 0.3423, 0.176, 0.6073], ["Nb", 0.8972, 0.6696, 0.643], ["Nb", 0.5269, 0.7177, 0.9432], ["O", 0.1271, 0.7803, 0.963], ["Nb", 0.8309, 0.6184, 0.8694], ["Al", 0.7828, 0.3656, 0.8184]]}, "definitions": "The barrier for holes is the channel's valence edge less the insulator's, and that for electrons is the insulator's conduction edge less the channel's. By our own rule, the glass's valence edge passes over one filled level for every 20 anions, which in oxides usually puts it 0.2 to 0.7 eV under the highest, and with nitrogen can put it further. Its conduction edge passes over up to as many empty levels that are spread over fewer than ten atoms.", "run_times": ["r²SCAN and HSE06 on the channel's crystal (4 atoms): 11 s on 16 vCPUs (Intel Xeon).", "melt, quench and vibrations of the glass with PET-MAD, 6 runs (99 atoms): 1,536 to 2,650 s each on 4 vCPUs (AMD EPYC).", "r²SCAN relaxation of the glass in the DFT code, 6 runs (99 atoms): 315 to 1,066 s each on 16 vCPUs (AMD EPYC, Intel Xeon).", "levels of the glass in the DFT code, once with HSE06 and twice with dielectric-dependent PBE0, 6 runs (99 atoms): 378 to 609 s each on 16 vCPUs (AMD EPYC, Intel Xeon).", "melt and quench of the insulator on the channel with PET-MAD, 10 runs (276 atoms): 910 to 1,704 s each on 16 vCPUs (AMD EPYC, Intel Xeon).", "r²SCAN relaxation of the stack in the DFT code, 10 runs (366 atoms): 404 to 1,589 s each on 16 vCPUs (AMD EPYC, Intel Xeon)."]}